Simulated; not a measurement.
{"formula": "CoAm2O4", "space_group": "P-1", "property": "relaxed structure and formation energy", "method": {"name": "r²SCAN+U (U = 2.3 eV on Co)", "program": "dft", "known_error": "On oxides and halides with a U in our tests, it missed measured formation enthalpies by 0.03 eV per atom and volumes by 1% on average."}, "notes": ["DFT took every step of the relaxation. No distortion of lower symmetry was looked for, except any that an order of spins or orbitals brings, so the crystal may be unstable against one.", "The values with spin–orbit coupling rest on a further run, with no atom moved and the spins started along c. All the others leave it out. With Pa to Cm we haven't tested the coupling's effect on the formation energy against measurement, and it can differ much between functionals and between programs.", "The hull is built from a list of measured and predicted phases of these elements, in the same method. Most of those were relaxed by a learned potential and then loosely by DFT, which in a few left the potential's cell as it was.", "The energies of the metals with a U, and of O₂, F₂ and Cl₂, each have a shift that is fitted to measured formation enthalpies.", "The density takes Am's mass number as 243.", "The states at the Fermi level are averaged over about 0.1 eV.", "A label such as Co1 counts that element's sites, in the structure's order.", "The crystal's structure is within 0.1 Å of space group C2/m.", "The formation energy is relative to Co's fitted energy, distorted double hcp Am (antiferromagnetic in r²SCAN, unlike the real metal) and O₂'s fitted energy.", "Nearly all the compounds of Am from which the hull is built are copies of like elements' compounds, so a missing competing phase is likelier than usual.", "A partly filled 5f shell has several states in r²SCAN, and a calculation can end in one that is up to 0.1 eV per atom above the lowest, with another gap and another ranking of the magnetic orders. In our tests against measurement, r²SCAN bound trivalent americium too weakly, by about 0.8 eV for each Am atom, and tetravalent by 0.4. So it can make americium divalent where it really isn't.", "The moments on americium are the spins alone, without the orbital moment. In trivalent americium, the usual kind, the orbital moment cancels the spin, so americium may really have no moment.", "Americium has no stable isotope, so this crystal is radioactive.", "r²SCAN puts the filled 5f levels of americium too high and the empty ones too low, which can close a gap, and then makes its magnetic order unreliable.", "r²SCAN+U can choose the wrong magnetic order, or give one to a crystal that really has none.", "With a U, an order of the d orbitals can distort a crystal far more than it really does."], "caution": "Some of these results are doubtful; see the notes after them.", "structure": {"cell": {"a": 3.865, "b": 6.822, "c": 7.583, "alpha": 106.12, "beta": 90.31, "gamma": 106.42}, "sites": [["Co", "1a", 0, 0, 0], ["Co", "1b", 0, 0, 0.5], ["Am", "2i", 0.3528, 0.7038, 0.1739], ["Am", "2i", 0.3626, 0.7297, 0.6794], ["O", "1d", 0.5, 0, 0], ["O", "1f", 0.5, 0, 0.5], ["O", "2i", 0.033, 0.0634, 0.266], ["O", "2i", 0.1711, 0.3618, 0.6324], ["O", "2i", 0.1768, 0.3482, 0.0402]], "relaxed_in": "r²SCAN+U (U = 2.3 eV on Co)", "before_relaxation": {"source": "a guess, made by putting other elements into another crystal's structure, with its cell estimated from like compounds, by learned potentials and a fit to DFT's volumes", "left_out_as_compressed": true, "compared_with": "the relaxed cell, which is over 3% larger"}}, "values": {"formation_energy_eV_per_atom": -2.576, "energy_above_hull_meV_per_atom": 188, "band_gap_eV": 0.0, "states_at_fermi_level_per_eV_per_atom": 0.4, "unenhanced_sommerfeld_coefficient_mJ_per_K2_per_mol_of_atoms": 0.93, "density_g_per_cm3": 11.02, "volume_Å3_per_atom": 13.11, "magnetic_order": "ferrimagnetic", "kind_of_order_is_decided_in_this_method": true, "net_moment_μB_per_formula_unit": 9.41, "formation_energy_with_spin_orbit_eV_per_atom": -2.619, "band_gap_with_spin_orbit_eV": 0.0, "states_at_fermi_level_with_spin_orbit_per_eV_per_atom": 0.63, "dimensions_of_bonding": 3, "is_polar": false, "nearest_neighbours_Å": {"Co–O": 1.93, "Am–O": 2.25}, "neighbours": {"Co1": "6 O (2 at 1.93, 2 at 1.94 and 2 at 2.21 Å) [CoO₆ octahedron, uneven bonds]", "Co2": "6 O (2 at 1.93, 2 at 1.94 and 2 at 2.29 Å) [CoO₆ octahedron, uneven bonds, angles 86 to 94°]", "Am1": "9 O at 2.25 to 2.97 Å", "Am2": "9 O (5 at 2.32 to 2.56 and 4 at 2.94 to 3.03 Å)", "O1 and O2": "2 Co at 1.93 Å (180° apart) and 4 Am at 2.53 to 2.66 Å", "O3": "2 Co at 1.94 Å (156° apart) and 4 Am (1 at 2.32, 1 at 2.33 and 2 at 2.97 Å)", "O4 and O5": "1 Co at 2.21 to 2.29 Å and 5 Am (3 at 2.25 to 2.56 and 2 at 2.94 to 3.03 Å)"}, "shortest_distances_of_other_pairs_Å": {"Co–Am": 3.17, "Am–Am": 3.55, "Co–Co": 3.79}, "lowest_mixture_of_other_formulas": [{"formula": "Am9O16", "space_group": "P-1", "share_of_atoms": 0.794, "formation_energy_eV_per_atom": -3.286, "structure_is_by_analogy": true}, {"formula": "CoO", "space_group": "P6_3mc", "share_of_atoms": 0.127, "formation_energy_eV_per_atom": -1.233, "structure_is_from": "the Materials Project"}, {"formula": "Co", "share_of_atoms": 0.079}], "energy_above_that_mixture_meV_per_atom": 188}, "notes_on_the_results": {"notes": ["Two compounds that might be among its lowest competing phases, Co₅Am₆O₁₅ (structure by analogy, space group R32, with 26 atoms in its primitive cell) and Co₃Am₄O₁₀ (structure by analogy, space group P2_1/c, with 68 atoms in its primitive cell), went uncalculated, so the energy above the hull may be too low.", "The crystal's relaxation began in space group C2/m with 14 atoms in the primitive cell, and didn't keep that symmetry.", "Through its 6 O, each Co shares faces with 8 Am, and corners with 4 Co (Co–O–Co 156 to 180°) and 2 Am. Through its 9 O, each Am shares faces with 4 Co and 5 Am, edges with 4 Am, and corners with 1 Co and 8 Am.", "Another structure of this formula, one built by analogy in space group P2_1/c, lies 39 meV per atom below the crystal. That structure has a formation energy of −2.615 eV per atom and 13.9 Å³ per atom, and is listed with 14 atoms in its primitive cell. On its own mesh of k-points, that structure's gap is 0.2 eV in r²SCAN+U (a full calculation may find another magnetic order, and a gap that differs by about 1 eV).", "The CoO in the mixture lies 4 meV per atom below its usual form, which is in space group Fm-3m (COD 1533087).", "The lowest calculated mixture of competing phases rests on the fitted energy of Co, with which that metal's compounds are usually off by 0.1 eV for each of its atoms, and seldom by over 0.3. Alloys and other metal-rich compounds of Co are left out in r²SCAN+U, and one of them might lower the mixture.", "Occupations of the d shells' natural orbitals, out of 1 for each spin, with U = 2.3 eV on Co: Co1, majority 1.00, 0.99 × 3, 0.90 and minority 0.98 × 2, 0.20, 0.12, 0.09; Co2, majority 1.00, 0.99 × 3, 0.92 and minority 0.98 × 2, 0.20, 0.11, 0.10.", "The electrons with a U may settle in several states, and this is the lowest that a search found in this cell. The orbitals with a U have less symmetry than the starting structure, and the atoms were free to follow.", "Spin–orbit coupling's change in the states at the Fermi level is so large that it may come from a sharp peak in the density of states, and is then unreliable.", "The crystal comes out as a metal with its U, which suits insulators: a U favours moments, and an order of charges or orbitals that would open a gap can be missed."]}, "run_times": {"relaxation_and_ground_state": ["r²SCAN+U single point, 10 runs (14 atoms, spin-polarised): from 65 s (60 k-points) to 14 min (48 k-points) on 4 vCPUs (Intel Xeon), summing to 37 min.", "r²SCAN+U single point, 52 runs (spin-polarised): from 38 s (14 atoms, 160 k-points, light settings) to 19 min (28 atoms, 90 k-points, light settings) on 16 vCPUs, summing to 3.6 h.", "r²SCAN+U single point, 2 runs (28 atoms, 80 k-points, spin-polarised, light settings): 4.8 to 5.9 min each on 32 vCPUs (Intel Xeon).", "r²SCAN+U search for the lowest filling of the orbitals, 4 runs (14 atoms, spin-polarised, light settings): from 3.7 min to 13 min (both of those: 16 k-points) on 4 vCPUs (Intel Xeon), summing to 36 min.", "r²SCAN+U relaxation, 5 runs (spin-polarised): from 28 min (14 atoms, 264 k-points, 15 steps) to 61 min (14 atoms, 264 k-points, 24 steps) on 16 vCPUs (Intel Xeon), summing to 3.4 h.", "r²SCAN+U relaxation, 4 runs (14 atoms, spin-polarised): from 23 min (210 k-points, 15 steps) to 95 min (210 k-points, 27 steps) on 32 vCPUs, summing to 3.0 h.", "r²SCAN+U relaxation, with its SCF unconverged, 4 runs (14 atoms, spin-polarised): from 8.1 min (546 k-points) to 24 min (210 k-points, 7 steps) on 16 vCPUs (Intel Xeon), summing to 49 min.", "r²SCAN+U single point with band energies, 2 runs (14 atoms, 546 k-points, spin-polarised): 3.6 min (bands at 330 k-points) and 4.7 min (bands at 331 k-points) on 16 vCPUs.", "r²SCAN+U single point with density of states (14 atoms, 128 k-points, 1,024-point k-mesh for the density of states, spin-polarised): 2.8 min on 16 vCPUs (Intel Xeon).", "r²SCAN+U+SOC single point with density of states (14 atoms, 128 k-points, 1,024-point k-mesh for the density of states): 5.8 min on 32 vCPUs (AMD EPYC).", "Together these used 239 vCPU-hours."]}}